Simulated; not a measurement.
{"material": "amorphous InGaZnO₄", "defect": "Nb in place of In", "method": "These results are calculated by density functional theory, in the hybrid HSE06 unless a key names another functional. The film is modelled by 6 periodic cells, with no surface, which were chosen from 8 for a low energy and a wide gap. First the learned potential PET-MAD-S 1.6 quenched them from the melt at about 60 K/ps, with springs to keep hot anions from pairing. r²SCAN then aged each by keeping whichever of over 100 local disturbances lowered it, and r²SCAN+rVV10 relaxed it to zero stress. Plain r²SCAN then relaxed its atoms once more. Each site is a random In atom of a cell. The film only relaxes about the defect, and isn't melted or annealed with it, so an impurity that was there during growth may be bonded otherwise. Our plane-wave PAW DFT code relaxed each charge at fixed volume and spin, first in r²SCAN (500 eV) from distorted starts and from the neighbouring charges' structures, and then in HSE06 (450 eV) from the best of those, at the k-point (¼, ¼, ¼), with Γ too for the band edges. Spin–orbit coupling and zero-point motion are left out. Charged cells have Kumagai and Oba's correction, and vertical levels that of Gake et al., both in our own code, with the film's dielectric constants from perturbation theory in r²SCAN, at Γ in one to three of its cells.", "known_error": "In our tests, mostly on vacancies, H and main-group guests in oxides and nitrides, a site's thermodynamic level in HSE06 moved by 0.05 eV in VASP at the same structures (root mean square), by 0.2 in a cell four times as large, and by 0.2 with 60% more starts, which moved a mean of six sites by 0.1. Most hardly moved, and a few by 1 eV or more. Those starts moved HSE06's vertical levels by 0.4 eV, and formation energies in both HSE06 and r²SCAN by 0.2, apart from two sites in Si₃N₄. Where we compared them, HSE06's gaps of such cells lay from about 1.5 eV under measured ones (SiO₂ and AlN) to about 1 over (Nb₂O₅), so whether a level near an edge is in a real film's gap isn't settled.", "check_against_measurements": "In HSE06, eleven vertical levels in amorphous oxides were 0.9 eV from measured absorption, photoemission and detrapping energies (root mean square), which misses our bar of 0.6, though an absorption also has the attraction that these leave out. The error in a change was 1.2 eV, against 2.1 for predicting none. HSE06's thermodynamic levels in two silicate glasses failed against redox potentials in melts: under 80% of pairs were in order, and changes were worse than predicting none. A melt compensates each charge and these cells don't, and the errors follow the defect's charge, by about 1 eV for each unit.", "definitions": "A level is the Fermi level at which two relaxed charges are equal in energy, whatever barrier lies between them. A vertical level keeps the atoms of its first charge, and has no attraction between electron and hole. Each method's edges are its own highest filled and lowest empty levels of the same cell with nothing added. They can be tail states, and they and the film's own traps can lie on the miscoordinated atoms that a fast quench leaves. U is the level at which a charge gains an electron less that at which it loses one. It is given only at sites where every carrier is on or beside the defect, and the spin on the Nb changes in both steps with no bond between anions made or broken, so its mean needn't be the difference of the mean levels. A carrier counts as spread if under about half of it lies in a sphere of 15 atoms' volume. So small a cell can't hold a shallow, hydrogen-like state. A state with no unpaired electron is spin-restricted. Each method has its own state of each charge, which is the lowest that it found, except that one with a spread carrier has to be 0.7 eV lower to count, and one with a carrier trapped elsewhere 0.5 eV. Charges that weren't tried can be lower, as the film itself can trap further carriers. A bond is any contact within 0.45 Å of the covalent radii's sum that no third atom bridges at over 80°. Formation energies have the Fermi level at the method's own valence edge, and exchange atoms with bcc Nb and tetragonal In. They leave out what the glass itself gained, where undoing the defect shows a gain. If the Nb held all the change, its formal valence would be the charge plus 3. An atom's spin or share is that in its Voronoi cell.", "charges_tried": ["+2", "+1", "0", "−1"], "site": "2 of 6", "place_angstrom": [5.58, 7.35, 9.18], "bonds_of_the_In_that_was_there_in_r2scan": "O at 2.10, O at 2.12, O at 2.13, O at 2.14, O at 2.15 Å", "the_host_cells_atoms_by_number_of_bonds_in_r2scan": {"Ga": {"4": 6, "5": 8, "6": 1}, "In": {"5": 10, "6": 5}, "O": {"3": 24, "4": 36}, "Zn": {"4": 9, "5": 6}}, "structure_before_relaxing_made_from_the_r2scan_host": {"lattice_angstrom": [[10.762, 0.066, 0.097], [0.063, 10.805, 0.177], [0.095, 0.18, 10.939]], "positions_angstrom": {"Ga1": [2.59, 1.94, 9.95], "Ga2": [9.46, 5.18, 1.3], "Ga3": [8.39, 5.13, 3.94], "Ga4": [1.26, 4.55, 8.1], "Ga5": [6.29, 9.72, 11.12], "Ga6": [4.01, 0.73, 1.12], "Ga7": [6.74, 2.55, 2.58], "Ga8": [10.68, 6.8, 5.81], "Ga9": [8.2, 8.57, 4.91], "Ga10": [0.87, 7.82, 10.65], "Ga11": [3.27, 10.95, 4.59], "Ga12": [10.82, 9.31, 8.26], "Ga13": [5.03, 8.96, 6.16], "Ga14": [10.84, 10.17, 5.41], "Ga15": [7.65, 3.0, 7.92], "In16": [9.28, 6.02, 9.02], "In17": [0.11, 2.49, 3.29], "In18": [4.53, 4.32, 8.61], "In19": [1.58, 4.73, 0.12], "In20": [3.79, 6.86, 1.08], "In21": [5.02, 1.25, 7.4], "In22": [2.47, 7.81, 7.76], "In23": [6.45, 4.66, 0.59], "In24": [7.12, 6.26, 6.6], "In25": [9.94, 1.98, 0.24], "In26": [10.5, 1.49, 8.12], "In27": [7.66, 9.73, 8.04], "In28": [9.11, 10.71, 2.88], "In29": [1.54, -0.77, 1.87], "O30": [0.79, 1.58, 9.8], "O31": [6.65, 2.2, 6.33], "O32": [8.01, 4.81, 7.81], "O33": [10.56, 5.55, 7.14], "O34": [3.7, 5.92, 4.23], "O35": [1.93, 3.27, 3.97], "O36": [2.5, 5.78, 7.56], "O37": [8.74, 2.41, 9.47], "O38": [5.19, 3.3, 3.35], "O39": [0.21, 6.23, 1.0], "O40": [3.24, 0.99, 2.78], "O41": [0.17, 4.73, 9.59], "O42": [0.91, 6.65, 4.17], "O43": [9.47, 10.35, 9.03], "O44": [1.7, 10.01, 4.28], "O45": [2.45, 6.85, 10.43], "O46": [6.78, 5.02, 4.88], "O47": [5.78, 6.3, 1.88], "O48": [5.98, 2.78, 8.81], "O49": [10.55, 3.63, 1.44], "O50": [3.52, 1.16, 5.84], "O51": [9.92, 0.97, 4.46], "O52": [4.34, 8.73, 8.19], "O53": [4.11, 3.74, 6.53], "O54": [4.89, 8.53, 10.82], "O55": [5.25, 6.01, 7.52], "O56": [10.02, 9.07, 4.0], "O57": [6.51, 7.97, 5.59], "O58": [0.98, 3.03, 7.03], "O59": [4.65, 9.75, 4.46], "O60": [8.87, 6.41, 2.65], "O61": [7.66, 8.47, 0.38], "O62": [3.41, 2.37, 0.53], "O63": [7.3, 1.08, 3.52], "O64": [8.87, 6.82, 5.34], "O65": [8.54, 0.46, 0.73], "O66": [9.07, 2.29, 6.86], "O67": [7.85, 4.05, 2.41], "O68": [2.81, 10.54, 0.41], "O69": [7.53, 7.61, 8.38], "O70": [5.66, 10.69, 1.51], "O71": [9.84, 4.11, 4.41], "O72": [6.04, 10.35, 6.89], "O73": [6.3, 2.59, 0.79], "O74": [10.92, 0.94, 1.97], "O75": [0.5, 8.24, 6.59], "O76": [1.64, 9.1, 9.21], "O77": [10.29, 7.79, 9.43], "O78": [2.63, 3.78, 9.35], "O79": [3.59, 0.92, 8.82], "O80": [8.37, 5.52, 10.86], "O81": [0.57, 10.71, 7.01], "O82": [2.87, 4.91, 1.76], "O83": [3.44, 7.96, 5.93], "O84": [5.09, 5.59, 10.27], "O85": [6.61, 10.75, 9.64], "O86": [8.71, 9.92, 6.14], "O87": [10.83, 8.96, 1.07], "O88": [7.55, 9.1, 3.23], "O89": [2.63, 8.15, 2.28], "Zn90": [9.31, 9.74, 10.92], "Zn91": [3.38, 3.04, 2.48], "Zn92": [2.5, 2.79, 5.85], "Zn93": [7.36, 7.53, 2.01], "Zn94": [2.01, 5.19, 3.55], "Zn95": [7.1, 1.61, 10.35], "Zn96": [2.75, 7.88, 4.16], "Zn97": [6.07, 10.35, 3.41], "Zn98": [5.56, 3.35, 5.28], "Zn99": [5.35, 5.39, 3.52], "Zn100": [10.04, 3.86, 6.28], "Zn101": [10.63, 7.55, 2.73], "Zn102": [8.13, 1.13, 5.47], "Zn103": [3.49, 9.87, 9.66], "Zn104": [3.84, 5.79, 6.11], "Nb105": [5.58, 7.35, 9.18]}}, "gap_in_hse06_ev": 2.61, "gap_in_r2scan_ev": 1.39, "levels": [{"charges": "+2/+1", "above_valence_edge_in_hse06_ev": null, "below_conduction_edge_in_hse06_ev": null, "notes_on_hse06": ["Here there is no value, as a carrier is spread over the cell at charge +1."]}, {"charges": "+1/0", "above_valence_edge_in_hse06_ev": null, "below_conduction_edge_in_hse06_ev": null, "notes_on_hse06": ["Here there is no value, as a carrier is spread over the cell at charge +1 and 0."]}, {"charges": "0/−1", "above_valence_edge_in_hse06_ev": null, "below_conduction_edge_in_hse06_ev": null, "notes_on_hse06": ["Here there is no value, as a carrier is spread over the cell at charge 0 and −1."]}], "states_in_hse06": [{"charge": "+2", "unpaired_electrons": 0, "lowest_of_the_charges_tried_at_fermi_levels": "throughout the gap", "formation_energy_in_r2scan_ev": -6.02, "correction_included_in_hse06_ev": 0.58, "bonds_of_the_added_Nb": "O at 1.84, O at 1.85, O at 1.93, O at 1.97, O at 2.04 Å", "unpaired_electrons_tried_in_either_method": [0], "starts": {"HSE06": 1, "r²SCAN": 6}, "largest_force_ev_per_angstrom": 0.012, "relaxed_positions_of_atoms_that_moved_over_0.15_angstrom": {"Ga1": [2.55, 2.11, 9.82], "Ga12": [10.65, 9.23, 8.22], "Ga13": [5.08, 8.96, 5.88], "In16": [9.34, 5.81, 9.08], "In20": [3.72, 6.9, 1.23], "In22": [2.32, 7.83, 7.69], "In27": [7.54, 9.85, 8.05], "O32": [7.81, 4.88, 7.95], "O33": [10.46, 5.43, 7.17], "O36": [2.34, 5.84, 7.38], "O50": [3.63, 1.24, 5.73], "O52": [4.11, 8.54, 8.59], "O54": [5.19, 8.24, 10.93], "O55": [5.15, 6.16, 7.6], "O59": [4.69, 9.79, 4.29], "O68": [2.91, 10.28, 0.47], "O69": [7.07, 7.82, 8.57], "O72": [5.74, 10.17, 7.07], "O76": [1.46, 9.05, 9.17], "O77": [10.2, 7.67, 9.38], "O78": [2.7, 3.91, 9.29], "O79": [3.45, 0.98, 8.73], "O83": [3.46, 8.11, 6.0], "O84": [5.19, 5.65, 10.13], "O86": [8.53, 9.96, 6.18], "O89": [2.51, 8.11, 2.37], "Zn96": [2.63, 7.9, 4.26], "Zn97": [6.14, 10.42, 3.28], "Zn100": [10.17, 3.76, 6.18], "Zn103": [3.09, 10.03, 9.56], "Nb105": [5.4, 7.38, 9.21]}}, {"charge": "+1", "unpaired_electrons": 1, "carriers": "some spread over the cell", "bonds_of_the_added_Nb": "O at 1.84, O at 1.85, O at 1.93, O at 1.97, O at 2.04 Å", "atoms_with_most_spin": [{"atom": "In17", "spin": 0.03, "from_the_added_atom_angstrom": 8.6, "bonds": "O at 2.08, O at 2.14, O at 2.14, O at 2.15, O at 2.20 Å"}], "unpaired_electrons_tried_in_either_method": [1], "starts": {"HSE06": 2, "r²SCAN": 7}, "largest_force_ev_per_angstrom": 0.009, "relaxed_positions_of_atoms_that_moved_over_0.15_angstrom": {"Ga1": [2.55, 2.12, 9.82], "Ga12": [10.64, 9.23, 8.22], "Ga13": [5.08, 8.96, 5.88], "In16": [9.33, 5.81, 9.07], "In20": [3.71, 6.9, 1.24], "In22": [2.32, 7.82, 7.7], "In27": [7.54, 9.85, 8.05], "O32": [7.79, 4.87, 7.96], "O33": [10.45, 5.43, 7.17], "O36": [2.32, 5.84, 7.37], "O50": [3.63, 1.23, 5.74], "O52": [4.1, 8.54, 8.59], "O54": [5.18, 8.24, 10.93], "O55": [5.13, 6.16, 7.59], "O59": [4.69, 9.79, 4.29], "O68": [2.92, 10.28, 0.48], "O69": [7.06, 7.82, 8.57], "O72": [5.74, 10.16, 7.06], "O76": [1.46, 9.05, 9.17], "O77": [10.19, 7.67, 9.37], "O78": [2.7, 3.91, 9.28], "O79": [3.44, 0.98, 8.73], "O83": [3.45, 8.12, 6.0], "O84": [5.19, 5.65, 10.13], "O86": [8.53, 9.95, 6.18], "O89": [2.49, 8.11, 2.37], "Zn96": [2.62, 7.9, 4.27], "Zn97": [6.14, 10.42, 3.28], "Zn100": [10.17, 3.75, 6.18], "Zn103": [3.08, 10.03, 9.56], "Nb105": [5.38, 7.38, 9.21]}}, {"charge": "0", "unpaired_electrons": 0, "carriers": "some spread over the cell", "bonds_of_the_added_Nb": "O at 1.84, O at 1.85, O at 1.93, O at 1.97, O at 2.04 Å", "other_minima": [{"uncorrected_energy_over_this_in_hse06_ev": 0.23, "unpaired_electrons": 2}], "unpaired_electrons_tried_in_either_method": [0, 2], "starts": {"HSE06": 4, "r²SCAN": 12}, "largest_force_ev_per_angstrom": 0.01, "relaxed_positions_of_atoms_that_moved_over_0.15_angstrom": {"Ga1": [2.55, 2.11, 9.83], "Ga12": [10.64, 9.22, 8.22], "Ga13": [5.07, 8.95, 5.88], "In16": [9.32, 5.8, 9.07], "In20": [3.7, 6.89, 1.24], "In22": [2.31, 7.81, 7.7], "In27": [7.53, 9.84, 8.05], "O32": [7.78, 4.86, 7.96], "O33": [10.45, 5.42, 7.16], "O36": [2.32, 5.83, 7.36], "O50": [3.62, 1.22, 5.74], "O52": [4.1, 8.55, 8.58], "O54": [5.18, 8.24, 10.92], "O55": [5.13, 6.16, 7.59], "O59": [4.69, 9.78, 4.28], "O68": [2.93, 10.27, 0.47], "O69": [7.05, 7.81, 8.58], "O72": [5.73, 10.15, 7.06], "O76": [1.45, 9.05, 9.16], "O77": [10.19, 7.66, 9.36], "O78": [2.69, 3.9, 9.28], "O79": [3.43, 0.98, 8.72], "O83": [3.44, 8.12, 6.0], "O84": [5.18, 5.65, 10.13], "O86": [8.53, 9.94, 6.19], "O89": [2.48, 8.11, 2.37], "Zn96": [2.61, 7.9, 4.27], "Zn97": [6.15, 10.41, 3.29], "Zn100": [10.17, 3.74, 6.18], "Zn103": [3.08, 10.03, 9.56], "Nb105": [5.37, 7.38, 9.21]}}, {"charge": "−1", "unpaired_electrons": 1, "carriers": "some spread over the cell", "bonds_of_the_added_Nb": "O at 1.85, O at 2.00, O at 2.01, O at 2.02, O at 2.10 Å", "atoms_with_most_spin": [{"atom": "Nb105", "spin": 0.73}], "other_minima": [{"uncorrected_energy_over_this_in_hse06_ev": 0.85, "unpaired_electrons": 3}], "unpaired_electrons_tried_in_either_method": [1, 3], "starts": {"HSE06": 4, "r²SCAN": 12}, "largest_force_ev_per_angstrom": 0.015, "relaxed_positions_of_atoms_that_moved_over_0.15_angstrom": {"Ga1": [2.55, 2.14, 9.81], "Ga12": [10.64, 9.22, 8.21], "Ga13": [5.09, 8.93, 5.82], "In16": [9.27, 5.81, 9.07], "In20": [3.7, 6.91, 1.23], "O31": [6.63, 2.04, 6.37], "O32": [7.79, 4.81, 7.94], "O33": [10.43, 5.42, 7.17], "O36": [2.27, 5.85, 7.3], "O52": [4.07, 8.61, 8.59], "O54": [5.07, 8.3, 11.0], "O55": [5.14, 6.13, 7.53], "O57": [6.51, 7.87, 5.4], "O59": [4.69, 9.79, 4.23], "O68": [2.89, 10.31, 0.51], "O69": [7.14, 7.65, 8.4], "O70": [5.68, 10.77, 1.37], "O72": [5.77, 10.12, 7.01], "O76": [1.44, 9.05, 9.17], "O77": [10.19, 7.65, 9.35], "O78": [2.7, 3.93, 9.26], "O79": [3.44, 0.97, 8.75], "O83": [3.44, 8.17, 5.98], "O86": [8.53, 9.91, 6.17], "O89": [2.43, 8.08, 2.37], "Zn96": [2.61, 7.89, 4.27], "Zn97": [6.15, 10.43, 3.23], "Zn100": [10.14, 3.74, 6.2], "Zn103": [3.07, 10.03, 9.61], "Nb105": [5.32, 7.39, 9.21]}}]}